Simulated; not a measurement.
{"formula": "ZrPtZn5", "space_group": "P4/mmm", "property": "surface energy and work function", "of": {"face": "(0 0 1)", "terminations": ["2 Zn, with Pt at 1.36 Å beneath it as cut", "ZrZn, with 2 Zn at 1.80 Å beneath it as cut"]}, "method": {"name": "r²SCAN on a slab", "program": "dft", "known_error": "In our r²SCAN tests, work functions were 0.2 eV too low on average and up to 0.7 (37 faces of 16 crystals), and five elements' mean surface energies within 21% of measurement; compounds' are untested."}, "notes": ["The surface stress is rough: in our test on one face of a metal, it went from 0.8 to 1.9 N/m with the mesh and the thickness.", "The cut breaks 21.7 Zn–Zn (2.80 Å), 21.7 Zr–Zn (2.80 Å) and 5.4 Zr–Pt (3.16 Å) bonds per nm², for the two new faces together.", "The slab's two sides differ, so its energy and stress are their means, and any pair of numbers is in the order of the terminations.", "The slab is bare and stoichiometric. A learned potential (PET-OMat) chose its cut and starting positions, from which r²SCAN relaxed it, with its middle held. A reconstruction may have been missed, and no other thickness was tried.", "The values leave out spin–orbit coupling."], "values": {"mean_surface_energy_J_per_m2": 1.43, "work_function_eV": [3.52, 3.4], "mean_tensile_surface_stress_averaged_over_directions_N_per_m": 0.9, "outer_atoms_move_out_from_slab_middle_A": [{"Zn": -0.12}, {"Zr": -0.09, "Zn": -0.16}]}, "structure": {"cell": {"a": 4.293, "c": 6.323}, "sites": [["Zr", "1a", 0, 0, 0], ["Pt", "1b", 0, 0, 0.5], ["Zn", "1c", 0.5, 0.5, 0], ["Zn", "4i", 0, 0.5, 0.285]], "relaxed_in": "r²SCAN", "starting_structure": "a calculated one from the Alexandria database", "slab": {"atoms": 21, "thickness_A": 19.0, "surface_cell": {"a": 4.29, "b": 4.29, "gamma": 90.0}}}, "ground_state": {"method": "r²SCAN", "program": "dft", "energy_above_hull_meV_per_atom": 25, "magnetic_order": "none"}, "notes_on_the_results": {"notes": ["Another cut of this face gives 1.37 J/m²."]}, "run_times": {"this_property": ["The learned potential PET-OMat, first guess at the structure, which DFT may not use (7 atoms): 8 s on 4 vCPUs (AMD EPYC).", "The learned potential PET-OMat, screening and relaxations of candidate slabs, 3 runs (at most 112 atoms): from 56 s (1 face) to 6.1 min (13 faces) on 16 vCPUs, summing to 8.6 min.", "r²SCAN relaxation in a fixed cell, 4 runs (cell with vacuum): from 24 s (21 atoms, 81 k-points, 4 steps) to 4.0 min (56 atoms, 30 k-points, 5 steps) on 16 vCPUs, summing to 6.6 min.", "r²SCAN relaxation in a fixed cell (28 atoms, 54 k-points, cell with vacuum, 4 steps): 84 s on 4 vCPUs (AMD EPYC 9R45).", "r²SCAN single point, 6 runs: from 15 s (7 atoms, 1,859 k-points) to 2.7 min (28 atoms, 117 k-points, cell with vacuum) on 4 vCPUs, summing to 8.1 min.", "r²SCAN single point, 4 runs: from 19 s (21 atoms, 169 k-points, cell with vacuum) to 2.0 min (56 atoms, 63 k-points, cell with vacuum) on 16 vCPUs, summing to 3.4 min.", "Together these used 5.6 vCPU-hours.", "These runs were for 5 cuts of its faces together."]}}